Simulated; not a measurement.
{"formula": "Li2CO3", "space_group": "C2/c", "property": "relaxed structure and ground state", "method": {"name": "HSEsol", "program": "dft", "in_general": "The crystal is relaxed with density functional theory in a plane-wave PAW code, using HSEsol, a hybrid of PBEsol with a quarter of exact exchange at short range, with spin. DFT starts from a learned potential's guess (PET-MAD or PET-OMat) where that lies near the starting structure, and from the starting structure too where the guess goes far. A few collinear magnetic orders are tried wherever a moment survives, and the relaxation keeps the starting symmetry unless such an order lowers it. All this is at 0 K, for perfectly ordered crystals, without zero-point energy, spin–orbit coupling, a Hubbard U or long-range dispersion forces. Here r²SCAN relaxes each crystal first and searches its magnetic orders. HSEsol then relaxes it again on a coarser k-mesh, and its energy is corrected to the usual mesh by the change that r²SCAN shows between the two. In HSE06, where we tested it, that leaves an error of about 2 meV per atom in an insulator, and up to 20 in a metal. Where both functionals give a crystal no moments and a gap of over 0.15 eV, and r²SCAN shows that the coarser mesh displaces its structure, that is corrected in the same way.", "caveats": ["HSEsol keeps HSE06's screening length, which HSE06's authors chose partly by its agreement with 13 solids' measured band gaps, and this crystal may have been among them."]}, "structure": {"cell": {"a": 8.258, "b": 4.939, "c": 6.122, "beta": 114.27}, "sites": [["Li", "8f", 0.1971, 0.0523, 0.3368], ["C", "4e", 0, 0.5658, 0.25], ["O", "4e", 0, 0.8216, 0.25], ["O", "8f", 0.1468, 0.4354, 0.3135]], "relaxed_in": "HSEsol", "starting_structure": "a measured one from the Crystallography Open Database", "before_relaxation": {"space_group": "C2/c", "cell": {"a": 8.353, "b": 4.974, "c": 6.189, "beta": 114.68}, "sites": [["Li", "8f", 0.1955, 0.0557, 0.3312], ["C", "4e", 0, 0.5676, 0.25], ["O", "4e", 0, 0.8231, 0.25], ["O", "8f", 0.1468, 0.4366, 0.3136]]}}, "values": {"volume_Å3_per_atom": 9.49, "density_g_per_cm3": 2.16, "formation_energy_eV_per_atom": -2.02, "band_gap_eV": 7.22, "least_direct_gap_eV": 7.35, "magnetic_order": "none"}, "measured": ["Measured at an unlisted temperature: a = 8.353 Å, b = 4.974 Å, c = 6.189 Å and β = 114.68° (Idemoto et al., Journal of Physics and Chemistry of Solids, 1998; COD 9009642). The relaxed volume is 2.6% smaller. In the measured cell, the relaxed fractional coordinates put every atom within 0.04 Å of its measured place."], "notes_on_the_results": {"notes": ["Relaxed Li₂CO₃: space group C2/c, 12 atoms in the primitive cell, 9.49 Å³ per atom, 2.16 g/cm³", "Neighbours: Li has 4 O at 1.88 to 2.00 Å [LiO₄ tetrahedron, angles 94 to 116°]. C has 3 O (1 at 1.26 and 2 at 1.28 Å). O1 has 1 C at 1.26 Å and 2 Li at 1.88 Å. O2 has 1 C at 1.28 Å and 3 Li (1 at 1.93, 1 at 1.95 and 1 at 2.00 Å). The shortest Li–Li distance is 2.67 Å.", "Formation energy: −2.020 eV per atom, from bcc Li (space group Im-3m), graphite (space group P6_3/mmc) and O₂ molecules.", "Magnetism: no moments.", "r²SCAN had relaxed the crystal to 9.63 Å³ per atom.", "Band gap (HSEsol): 7.22 eV, indirect, from a point near k = (0, 0.69, 0) to a point near k = (0.19, 0, −0.07). The least direct gap is 7.35 eV, at a point near k = (0.3, 0, −0.13). On this structure r²SCAN's gap is 5.92 eV, and its least direct gap is 6.06 eV. Here k is in the reciprocal axes of the conventional cell."]}, "run_times": {"this_calculation": ["r²SCAN single point, 4 runs (12 atoms): from 2 s (30 k-points) to 10 s (72 k-points, spin-polarised) on 4 vCPUs (AMD EPYC), summing to 25 s.", "r²SCAN relaxation (12 atoms, 72 k-points, 8 steps): 16 s on 4 vCPUs (AMD EPYC).", "HSEsol relaxation (12 atoms, 30 k-points, 5 steps): 69 s on 16 vCPUs (AMD EPYC).", "r²SCAN single point with band energies (12 atoms, 72 k-points, bands at 169 k-points): 6 s on 16 vCPUs (Intel Xeon).", "r²SCAN single point with band energies, 2 runs (12 atoms, 72 k-points): 3 s (bands at 20 k-points) and 3 s (bands at 15 k-points) on 4 vCPUs (AMD EPYC).", "HSEsol single point with band energies (12 atoms, 48 k-points, bands at 3 k-points): 41 s on 16 vCPUs (Intel Xeon).", "Together these used 34 vCPU-minutes."]}}